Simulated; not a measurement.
{"formula": "DyCrO4", "space_group": "I4_122", "property": "magnetic ordering temperature, exchange couplings and magnons", "method": {"name": "r²SCAN+U (U = 1 eV on Cr) fit to collinear orders' energies, with a classical Monte Carlo", "program": "Our DFT code and UppASD 6.0.2", "known_error": "On oxides and fluorides with a U it was mostly too low, and came within a quarter of the measured ordering temperature for 7 of 9 in our first test but only 1 of 11 in a second, where it gave 0.1 to 2 times the measured one, and it was far too high for a ferromagnetic iodide."}, "notes": ["The couplings are from the energies of collinear orders, with the relaxed crystal held. 13 runs were made, in cells of up to 24 atoms. The k-meshes have 54 to 108 points.", "The Curie–Weiss temperature is much rougher than an ordering temperature, and can have the wrong sign where couplings compete.", "A coupling's neighbours are the number of such pairs that an atom of its first site has, on average.", "With the same couplings, quantum spins S would have mean-field and Curie–Weiss temperatures (S + 1)/S times as large as these classical ones.", "With a U the couplings and magnons may still be too strong. Classical spins order too low, which can hide that in the temperature.", "The remaining notes are on the crystal's structure and ground state.", "Dy is calculated as trivalent, with its 4f electrons held in the core, so their moment and levels are left out. Its PAW file is pslibrary's, regenerated with an added f projector that was set by agreement with VASP.", "r²SCAN+U can choose the wrong magnetic order, or give one to a crystal that really has none.", "With a U, an order of the d orbitals can distort a crystal far more than it really does."], "values": {"curie_temperature_without_4f_moments_K": 43, "mean_field_temperature_without_4f_moments_K": 60, "curie_weiss_temperature_without_4f_moments_K": 60, "model_keeps_the_order": true, "magnon_bandwidth_meV": 60, "spin_wave_stiffness_meV_Å2": 93, "exchange_stiffness_pJ_per_m": 0.47, "mean_spins_with_what_they_induce_μB": {"Cr": 1.0}, "chief_couplings": [{"pair": "Cr–Cr", "distance_Å": 3.88, "neighbours": 4, "J_meV": 3.25}, {"pair": "Cr–Cr", "distance_Å": 5.87, "neighbours": 4, "J_meV": 0.51}, {"pair": "Cr–Cr", "distance_Å": 5.91, "neighbours": 4, "J_meV": 0.19}, {"pair": "Cr–Cr", "distance_Å": 5.91, "neighbours": 4, "J_meV": 0.07}, {"pair": "Cr–Cr", "distance_Å": 6.23, "neighbours": 2, "J_meV": -0.22}]}, "structure": {"cell": {"a": 7.106, "c": 6.232}, "sites": [["Dy", "4a", 0, 0, 0], ["Cr", "4b", 0, 0, 0.5], ["O", "16g", 0.005, 0.6829, 0.9243]], "relaxed_in": "r²SCAN+U (U = 1 eV on Cr)", "starting_structure": "a measured one from the Crystallography Open Database"}, "ground_state": {"method": "r²SCAN+U", "program": "our DFT code", "energy_above_hull_meV_per_atom": 0, "magnetic_order_without_4f_moments": "ferromagnetic"}, "notes_on_the_results": {"notes": ["They are fitted to E = −Σ J e·e over pairs of unit vectors, so a positive J favours parallel spins. There are 6 couplings, out to 7.1 Å, which take in those of longer bonds. Of the couplings, 1 is too small to tell from none, and taken as none. The fit misses the energies by 0.05 meV per spin, where those energies span 15 meV per spin. The 4f spins of Dy are left out, since those electrons are held in the core. So these results are for the other spins alone. In the real crystal the 4f spins couple to those, which can change the order, its temperature and its magnons, most where the other spins' own couplings are weak.", "All of one atom's couplings add up to: Cr +15.6 meV.", "In the model this order is stable against every small turn, so no spiral, canting or other order lies lower.", "The magnons are from linear spin-wave theory without anisotropy. Their stiffness is the geometric mean of three principal values that run from 69 to 110 meV Å².", "The remaining notes are on the crystal's structure and ground state.", "The crystal's structure is within 0.1 Å of space group I4_1/amd.", "The crystal's relaxation began in space group Imma with 12 atoms in the primitive cell, and didn't keep that symmetry.", "In our tests on oxides of tetravalent or pentavalent Cr, so narrow a gap in r²SCAN with a U was typically a quarter of HSE06's. So it may be several times too narrow, though the only one that we could set against measurement was too wide."]}, "run_times": {"this_property": ["Our DFT code, r²SCAN+U single point, 4 runs (spin-polarised): from 25 s (12 atoms, 108 k-points) to 58 s (24 atoms, 54 k-points) on 4 vCPUs (AMD EPYC), summing to 2.7 min.", "Our DFT code, r²SCAN+U single point, 9 runs (24 atoms, spin-polarised): from 20 s to 43 s (both of those: 64 k-points) on 16 vCPUs (AMD EPYC), summing to 4.1 min.", "UppASD, classical Heisenberg Monte Carlo temperature scan with the model's ground state and spin waves (2 spins and 18 couplings per cell, supercells of some thousands of spins): 24 s on 16 vCPUs (AMD EPYC).", "Together these used 83 vCPU-minutes."]}}